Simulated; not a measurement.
{"formula": "CsTl3Po2", "space_group": "Immm", "property": "orbital make-up of the electronic states", "method": {"name": "r²SCAN+rVV10, with Löwdin's projections of the states", "program": "our DFT code", "known_error": "In our tests on 61 crystals, our DFT code and VASP agreed within 0.05 eV on a centre and 1 point on a share nine times in ten, but another choice of orbitals often changes a share by 10 to 60% of itself, and typically moves a centre by 0.1 eV, or by 0.3 for an early metal's d and 0.7 for a metal's p."}, "notes": ["Our DFT code projects the states on free atoms' orbitals, made orthogonal by Löwdin's method, and our own script averages over energy, so counts and shares are approximate.", "A shell's centre is the mean energy of the middle 80% of its filled states, over all its element's atoms, and its marks are the means around their 10% and 90% points. Its count includes its share of the bonds, so a formally empty shell has one too.", "Energies are from the valence-band top, and states are counted down to −17 eV. A shell may have gaps between its marks, so its centre is a mean and needn't be a level. Weight in a distant band can pull a mark far out, and the centre too.", "The shares of the highest filled and the lowest empty state are means over any states that are degenerate with them. Those within 0.3 eV can differ, since a flatter band nearby can outweigh that state.", "The rest of the states lies in shells that aren't named, such as most elements' outer s, or in no orbital, as between the atoms. Most metals' empty p shells aren't projected on, so their neighbours' counts and shares take in part of that weight.", "The empty d shell of Cs isn't projected on, so the other atoms' shares take in part of that weight.", "These states are calculated without spin–orbit coupling, which would split Cs 5p, Po 6p and Tl 6p, and could mix or swap the make-up of the band edges.", "The remaining notes are on the crystal's structure and ground state.", "Nearly all the compounds of Po from which the hull is built are copies of like elements' compounds, so a missing competing phase is likelier than usual.", "The ground state's two gaps alone don't show whether spin–orbit coupling has inverted the bands.", "Without spin–orbit coupling, the gap in r²SCAN+rVV10 of a compound of Pb, Bi or Po can be far wider than the real one, as it is in PbTe and Bi₂Te₃."], "structure": {"cell": {"a": 4.918, "b": 11.995, "c": 16.63}, "sites": [["Cs", "4i", 0, 0, 0.1231], ["Tl", "4g", 0, 0.3687, 0], ["Tl", "8l", 0, 0.1941, 0.3186], ["Po", "4h", 0, 0.3078, 0.5], ["Po", "4j", 0.5, 0, 0.3088]], "relaxed_in": "r²SCAN+rVV10", "starting_structure": "a guess, made by putting other elements into another crystal's structure, with its cell estimated from like compounds, by learned potentials and a fit to DFT's volumes"}, "values": {"filled_shells": {"Cs 5p": {"electrons_per_atom": 5.9, "centre_eV": -9.48, "lower_mark_eV": -9.7, "upper_mark_eV": -9.3}, "Tl 6s": {"electrons_per_atom": 1.8, "centre_eV": -5.67, "lower_mark_eV": -6.9, "upper_mark_eV": -1.4}, "Tl 6p": {"electrons_per_atom": 1.2, "centre_eV": -3.24, "lower_mark_eV": -10.8, "upper_mark_eV": -1.1}, "Po 6p": {"electrons_per_atom": 4.4, "centre_eV": -1.86, "lower_mark_eV": -4.6, "upper_mark_eV": -0.7}}, "shares_within_0.3_eV_of_the_valence_band_top_percent": {"Po 6p": 65, "Tl 6s": 20, "Tl 6p": 11, "the rest": 5}, "shares_within_0.3_eV_of_the_conduction_band_bottom_percent": {"Tl 6p": 67, "Po 6p": 14, "Tl 6s": 6, "the rest": 13}, "shares_of_the_highest_filled_state_percent": {"Po 6p": 66, "Tl 6s": 20, "Tl 6p": 12, "the rest": 2}, "shares_of_the_lowest_empty_state_percent": {"Tl 6p": 74, "Po 6p": 9, "Tl 6s": 5, "the rest": 13}}, "ground_state": {"method": "r²SCAN+rVV10", "program": "our DFT code", "energy_above_hull_meV_per_atom": 19, "magnetic_order": "none"}, "notes_on_the_results": {"notes": ["The highest energy at which Cs 5p holds most of the states is −9.26 eV, and the next band begins 2.00 eV above that."]}, "run_times": {"this_property": ["Our DFT code, r²SCAN+rVV10 single point with density of states (12 atoms, 7×7×7 k-mesh, 12×12×12 k-mesh for the density of states): 1.8 min on 16 vCPUs (Intel Xeon)."]}}